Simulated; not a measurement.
{"formula": "SrSnO3", "space_group": "Pnma", "property": "point defect", "of": {"defect": "Sb on Sn's site"}, "method": {"name": "HSE06 supercell at one k-point, with the atoms held where r²SCAN left them after a search in PBEsol, and corrected for its size", "program": "VASP 6.6.1, with our DFT code for the band gap and the permittivities, and pydefect 0.10.1 for the correction", "known_error": "Twenty donors' levels were 0.13 eV from measured ones on average, but the eight deeper than 0.1 eV were 0.3 off and the worst 1.2."}, "notes": ["Charges from +1 to −1 were calculated, in a supercell of 80 atoms whose images lie 11.4 Å apart. There, at one mean-value k-point, away from Γ, VASP relaxed seven defect structures with PBEsol, and then, with r²SCAN, the best at each charge that the defect held. A relaxation stops, often at its first step in the second functional, once it is predicted to gain under 4 meV more in the first or 8 meV in the second, and that gain is counted. One that runs out of steps may have up to 50 meV left. The size correction (after Kumagai and Oba) uses a static permittivity of 14.5 to 17.0 by axis.", "Only the nearest neighbours are listed, so longer bonds may be left out.", "The remaining notes are on the crystal's structure and ground state.", "The gap in r²SCAN is typically 20 to 30% too narrow, by our tests."], "caution": "Some of these results are doubtful; see the notes after them.", "structure": {"cell": {"a": 5.73, "b": 8.087, "c": 5.721}, "sites": [["Sr", "4c", 0.0268, 0.25, 0.4944], ["Sn", "4a", 0, 0, 0], ["O", "4c", 0.4865, 0.25, 0.5673], ["O", "8d", 0.2178, 0.5354, 0.7174]], "relaxed_in": "r²SCAN", "starting_structure": "a measured one from the Crystallography Open Database"}, "values": {"host_band_gap_eV": 3.53, "stable_charges": [1, 0], "further_charges_may_be_stable": true, "transition_levels": [{"charges": "+1/0", "above_valence_band_eV": 3.51, "below_conduction_band_eV": 0.02, "kind": "shallow donor"}]}, "ground_state": {"method": "r²SCAN", "program": "our DFT code", "energy_above_hull_meV_per_atom": 0, "magnetic_order": "none"}, "notes_on_the_results": {"notes": ["VASP then ran HSE06 on two of the defect's structures and on the perfect cell, with the atoms held. Those are the states that were stable in r²SCAN or might become so, and the hybrid hasn't tested any other charge. The valence-band top is the perfect cell's highest level, moved by r²SCAN's step from its k-point to the true top, and the gap of 3.5 eV is HSE06's by our DFT code. These values leave out spin–orbit coupling, which hardly changes the ground state's gap.", "As the Fermi level rises through the gap, the defect's charge goes from +1 to 0. (+1/0) is shallow: no deeper state of its electron was found, and a hydrogen-like model with a calculated band mass of 0.36 free-electron masses binds it by roughly 0.02 eV. No negative state was found to be stable in the gap.", "Counting from the valence-band top, the study from r²SCAN's energies, in the same gap, has (+1/0) shallow, about 0.02 eV from the conduction-band bottom by a hydrogen-like model.", "At a charge of +1, it has 6 O at 2.00 Å, where Sn had 6 O at 2.06 Å.", "In HSE06 some of the charge is in a band at a charge of 0, so that state is left out.", "At a charge of −1 the extra electrons spread widely from each of the search's usual starting structures that settled in PBEsol, whose conduction band lies too low. So three distorted starting structures were relaxed again at a k-point where that band lies 0.76 eV higher. The lowest structure that kept those electrons localised wasn't the best at that charge back at the usual k-point. A DX centre isn't ruled out.", "These further numbers aren't settled. A state at a charge of 0 isn't counted, since some of the charge is in a band. If it is counted, then by HSE06's own states, at +1 and 0, (+1/0) lies 0.28 eV inside the conduction band. The energy of so spread an electron depends on the cell. At its one k-point, the perfect crystal's lowest empty level lies 0.72 eV above the conduction-band bottom, and the electron gains up to 0.12 eV by exchange with itself.", "A shallow level's depth isn't the hybrid's own, since the model takes its mass and permittivity from the study in r²SCAN. HSE06 often makes so wide a gap too narrow, by a few tenths of an eV or, in the widest, by over 2 eV, so levels may lie further from one edge or both than is given, and one just inside the true gap may be missed."]}, "run_times": {"this_property": ["Our DFT code, r²SCAN single point (20 atoms, 36 k-points): 25 s on 4 vCPUs (Intel Xeon Platinum 8259CL).", "Our DFT code, HSE06 single point (20 atoms, 32 k-points): 49 s on 16 vCPUs (AMD EPYC).", "Our DFT code, r²SCAN single point with band energies (20 atoms, 64 k-points, bands at 4 k-points): 11 s on 16 vCPUs (AMD EPYC).", "Our DFT code, r²SCAN DFPT Γ-point phonons, permittivity and Born charges with their ground state (20 atoms, 72 k-points, further k-points of its own for the field's response): 73 s on 16 vCPUs (Intel Xeon).", "pydefect, finite-size charge corrections, 11 runs: 2 to 3 s each on 4 vCPUs, summing to 23 s.", "Its runs, timed or not, include those on the perfect crystal, and the semilocal search for the defect's structures."]}}